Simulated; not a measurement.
{"formula": "Bi2TiO5", "space_group": "Cmc2_1", "property": "large polarons", "method": {"name": "r²SCAN, by Fröhlich's model and Feynman's solution of it, from the band masses, the Born charges and the vibrations at Γ", "program": "dft", "known_error": "In our tests on six simple semiconductors and halides, the electrons' coupling lay within 20% of the value that follows from measurements in five (listed by Devreese, arXiv:cond-mat/0004497) and was half of it in CuCl (whose measured phonon we took from memory), and holes, edges of d or f bands and compounds of Pb, Bi or Po weren't tested."}, "notes": ["Spin–orbit coupling is left out. Where an edge is made of the levels of Bi, other than s levels, it can change that carrier's mass severalfold, and the other values change with the mass.", "Masses are in electron masses, at the polar phonons' energy from each band edge, and α is the Fröhlich coupling. The model leaves out short-range forces, which can trap a carrier whatever its α.", "Here k is in the reciprocal vectors of the cell that is given.", "The remaining notes are on the crystal's structure and ground state.", "With spin–orbit coupling a gap in r²SCAN is usually too narrow, so it needn't be nearer the real one than the gap without."], "caution": "The crystal's structure or ground state is in some doubt; see the notes after the results.", "values": {"electron_frohlich_coupling": 2.17, "electron_polaron_binding_meV": 114, "electron_polaron_mass_m_e": 0.9, "hole_frohlich_coupling": 4.03, "hole_polaron_binding_meV": 216, "hole_polaron_mass_m_e": null, "mean_longitudinal_polar_phonon_meV": 51}, "structure": {"cell": {"a": 15.939, "b": 5.596, "c": 5.562}, "sites": [["Bi", "8b", 0.1693, 0.2063, 0], ["Ti", "4a", 0, 0.3087, 0.4531], ["O", "4a", 0, 0.4205, 0.7658], ["O", "8b", 0.094, 0.1467, 0.3856], ["O", "8b", 0.2458, 0.0297, 0.7122]], "relaxed_in": "r²SCAN", "starting_structure": "a calculated one from the Materials Project"}, "ground_state": {"method": "r²SCAN", "program": "dft", "energy_above_hull_meV_per_atom": 14, "magnetic_order": "none"}, "notes_on_the_results": {"notes": ["ε∞ is 5.09 and ε₀ is 33.3, and 1/ε∞ − 1/ε₀, as a mean over directions, is 0.166. The longitudinal polar modes that screen most lie between 20 and 103 meV. One mean stands for them only roughly.", "Electrons, at Γ: the conductivity mass is 0.58, and α uses ⟨√m⟩² = 0.57. Summed over the polar modes, α is 2.17, and with a mean phonon of 51 meV the length √(ħ/2mω) is 11.4 Å. The polaron is bound by 114 meV, and its mass is 0.90.", "Holes, at Γ: the conductivity mass is 1.9, and α uses ⟨√m⟩² = 1.9. Summed over the polar modes, α is 4.03, and with a mean phonon of 50 meV the length √(ħ/2mω) is 6.3 Å. The polaron is bound by 216 meV, and its mass is 6.2. With the band's anisotropy, the coupling adds to the polaron's mass, to first order, as α = 5.03 would in a round band. By direction and band, the masses run from about 0.75 to 6.3 or more, so one mass stands for them only roughly. The band is no ellipsoid, and by a rough estimate its warping could change the polaron's mass by over a fifth. So the polaron's mass counts as no value. Another valley at a point near k = (1, 0.36, 0), 0.12 eV further from the gap, is left out.", "Each band within 0.12 eV of an edge is calculated out to 0.4 Å⁻¹ from it, and interpolated smoothly between the calculated directions. The conductivity mass is from the carriers' mean squared speed in those bands, by Boltzmann's weights. Their kT is set to two fifths of the phonons' energy, so that a parabolic band's current would be carried at that energy.", "For the coupling and the range of masses, a band is taken as a parabola in each direction, which understates α and the polaron's mass where it flattens further out. Where it doesn't reach the phonons' energy, the parabola is fitted where it comes nearest to that, and is rough. In the coupling, a split-off band counts by its Boltzmann factor at 300 K, or is left out if it's over 0.04 eV away and flat in some direction. A polaron's mass is the conductivity mass times the factor that Feynman's whole solution gives for the ellipsoid that best fits its band.", "The remaining notes are on the crystal's structure and ground state.", "Only estimates put some other structures of this formula higher, so one may still be lower. They rest partly on a stored DFT result in the DFT code's r²SCAN+rVV10, shifted by a fit to the scale of the DFT code's r²SCAN, and partly on a structure that a learned potential relaxed, and DFT didn't.", "Without spin–orbit coupling, a wide gap in r²SCAN of an oxide of Bi is typically within about 10% of the measured edge of absorption."]}, "run_times": {"this_property": ["r²SCAN DFPT Γ-point phonons, permittivity and Born charges with their ground state (16 atoms, 36 k-points, further k-points of its own for the field's response): 47 s on 16 vCPUs (AMD EPYC).", "r²SCAN single point with band energies (16 atoms, 36 k-points, bands at 56 k-points): 9 s on 16 vCPUs (AMD EPYC).", "r²SCAN single point with band energies, 3 runs (16 atoms, 36 k-points): from 10 s (bands at 8 k-points) to 11 s (bands at 11 k-points) on 4 vCPUs (AMD EPYC), summing to 32 s.", "Together these used 17 vCPU-minutes."]}}